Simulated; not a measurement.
{"reaction": "Co(MeCp)(CO)2 → Co(MeCp)(CO) + CO", "what": "Loss of CO from dicarbonyl(methylcyclopentadienyl)cobalt as a neutral molecule, in the gas", "ligands": {"MeCp": "methylcyclopentadienyl", "CO": "carbonyl"}, "about": "Each species is calculated as one uncharged molecule in vacuum, in its lowest form found, whatever its form in a real solid, liquid or vapour. Molecules are chosen to fill series, and some have never been made.", "series": ["Loss of CO from M(MeCp)(CO)2 as a neutral molecule, in the gas", "Loss of CO from Co(CO)2Z as a neutral molecule, in the gas"], "method": {"program": "The DFT code, in Gaussian basis sets, with all electrons and scalar relativity (X2C).", "structures": "Shapes, conformers and spins were searched with the learned potential OrbMol-v2. The lowest few of each spin were then relaxed in PBE0-D3(BJ), which also gave the harmonic vibrations. That used x2c-TZVPPall on C and H, and the energies' basis on other atoms.", "energies": "Single points on those structures, each with a search for lower electronic states, in x2c-TZVPPall (quadruple zeta from K on) with added diffuse functions, and with no counterpoise correction. Open shells are unrestricted, and so is a singlet where that lowers it. Each species has the spin that is lowest in ωB97M-V, which is the main method. ωB97M(2) is a double hybrid. Its second-order term can fail badly for a partly filled d shell, above all in the first row.", "CCSD(T)": "On restricted Hartree–Fock orbitals, in x2c-TZVPPall, plus MP2's change on going to x2c-QZVPPall with added diffuse functions. Hf to Hg instead have cc-pwCVTZ-PP and cc-pwCVQZ-PP, with core potentials. The valence is correlated, with any shells just under it, and the rest is frozen. It isn't extrapolated to a complete basis.", "thermal_terms": "An ideal gas at 1 bar, of rigid rotors with PBE0-D3(BJ)'s unscaled harmonic vibrations. The entropy of modes under about 100 cm⁻¹ is damped by Grimme's formula. Only one conformer counts, so entropies and free energies of floppy molecules are rough. All the methods share these terms, and the spin–orbit shift.", "charges_and_bond_orders": "Intrinsic charges and spin populations come from the DFT code's own form of intrinsic atomic orbitals, and bond orders are Wiberg–Mayer indices in similar orbitals.", "spin_orbit_coupling": "Only degenerate radicals' first-order lowering is counted, from their PBE0 orbitals, or for a free atom from the DFT code's built-in PBE atom."}, "check_against_measurements": "On 25 measured binding enthalpies of neutral ligands (mostly CO on transition metals, and amines and ethers on group 13), ωB97M-V is off by a mean of 13 kJ/mol (12%), and misses the marks that were set beforehand. Its changes between like molecules are 52% off, and 23 of the 27 clear ones have the right sign. The other methods' mean errors are PBE0-D3(BJ) 14% (a miss), r²SCAN-D4 17% (a miss), ωB97M(2) 27% (a miss), CCSD(T) 9.9% on 18. CCSD(T)'s leaves out 2 cases with a free Cu atom or opposed spins, withheld by a rule made after this check showed that such values can be far off.", "check_of_the_search": "Of 139 random reactions that were searched again, with 2.5 times the effort and other random starts, 0 of 263 species and 2 of 32 saddles came out over 4 kJ/mol lower. The largest fall in a barrier was 41 kJ/mol (13%). The reaction enthalpies moved by a mean of 0.1 kJ/mol (0.04%). That leaves out 1 whose repeat hadn't ended.", "doubts": ["Some of these results are doubtful; see the notes after them."], "products_less_reactants": {"enthalpy_at_298_K_kJ_per_mol": {"ωB97M-V": 116.1, "PBE0-D3(BJ)": 139.4, "r²SCAN-D4": 195.8, "ωB97M(2)": 305.5, "CCSD(T)": 181.8}, "agreement": "The 5 values agree on its sign. They span 189 kJ/mol, or 163% of ωB97M-V's.", "its_parts_kJ_per_mol": {"ωB97M-V electronic energy": 125.9, "spin–orbit shift": 0.0, "PBE0-D3(BJ) zero-point energy": -14.2, "heating to 298 K": 4.4}, "PBE0-D3(BJ)_entropy_at_298_K_J_per_mol_K": 171, "ωB97M-V_Gibbs_energy_at_1_bar_kJ_per_mol": {"298 K": 65, "500 K": 30, "700 K": -4}, "D3(BJ)_dispersion's_part_of_PBE0's_value_kJ_per_mol": 8.9}, "the_broken_bond_in_PBE0-D3(BJ)": {"ligand": "CO", "distances_Å": {"Co–C": 1.724}, "bond_order": 0.96, "relaxed_force_constant_N_per_m": 354, "ligand's_intrinsic_charge_e": -0.13, "ligand's_Bader_charge_e": -0.19, "electronic_energy_to_part_the_unrelaxed_fragments_kJ_per_mol": 169, "their_relaxation_afterwards_kJ_per_mol": {"the rest": -17, "the ligand": -2}}, "ceilings_on_the_rate": {"method": "A rough ceiling, as no path was searched: the equilibrium constant, times the rate at which the two products would rejoin if every collision of hard spheres 5 Å across did so, and at most kT/h. A barrier to rejoining, a change of spin or the need to line up makes the real rate lower, perhaps by powers of ten. It's the forward rate alone, in the high-pressure limit, so a small molecule at a reactor's pressure can be far slower, and a surface far faster. The rates aren't checked against measurements, and an error of 10 kJ/mol changes one 8-fold at 300 °C. The methods share their entropies, whose error can be tenfold too, and isn't in the spread.", "200 °C": {"log10_of_the_rate_per_s": {"ωB97M-V": 6.0, "PBE0-D3(BJ)": 3.5, "r²SCAN-D4": -2.8, "ωB97M(2)": -14.9, "CCSD(T)": -1.2}, "spread_across_methods_in_powers_of_ten": 20.9, "in_ωB97M-V": {"set_by": "the products' parting", "ΔH_kJ_per_mol": 116, "log10_of_the_prefactor_of_exp(−ΔH/RT)_per_s": 18.8}}, "300 °C": {"log10_of_the_rate_per_s": {"ωB97M-V": 8.2, "PBE0-D3(BJ)": 6.1, "r²SCAN-D4": 1.0, "ωB97M(2)": -9.0, "CCSD(T)": 2.3}, "spread_across_methods_in_powers_of_ten": 17.3, "in_ωB97M-V": {"set_by": "the products' parting", "ΔH_kJ_per_mol": 115, "log10_of_the_prefactor_of_exp(−ΔH/RT)_per_s": 18.8}}, "400 °C": {"log10_of_the_rate_per_s": {"ωB97M-V": 9.8, "PBE0-D3(BJ)": 8.0, "r²SCAN-D4": 3.6, "ωB97M(2)": -4.9, "CCSD(T)": 4.7}, "spread_across_methods_in_powers_of_ten": 14.7, "in_ωB97M-V": {"set_by": "the products' parting", "ΔH_kJ_per_mol": 114, "log10_of_the_prefactor_of_exp(−ΔH/RT)_per_s": 18.7}}}, "species": [{"species": "Co(MeCp)(CO)2", "name": "dicarbonyl(methylcyclopentadienyl)cobalt", "formula": "C8H7CoO2", "spin": "singlet", "spins_tried": ["singlet", "triplet"], "starts_relaxed": {"by the learned potential": 50, "by DFT, until clearly higher": 6}, "in_PBE0-D3(BJ)": {"bonds_to_the_centre": [{"ligand": "MeCp", "count": 1, "binds": "by 5 of its 5 possible donor atoms", "distances_Å": {"Co–C": [2.05, 2.072, 2.084, 2.085, 2.093]}, "sum_of_those_bonds'_orders": 1.04, "ligand's_intrinsic_charge_e": -0.37}, {"ligand": "CO", "count": 2, "distances_Å": {"Co–C": 1.721}, "bond_order": 0.97, "relaxed_force_constant_N_per_m": 358, "ligand's_intrinsic_charge_e": -0.14}], "angles_degrees": {"C–Co–C": [93], "C–Co–MeCp": [133, 134]}, "centre's_charge_e": {"intrinsic": 0.65, "Bader": 0.59}, "dipole_moment_D": 2.86, "highest_filled_level_eV": -6.0, "orbital_gap_eV": 5.15, "zero_point_energy_kJ_per_mol": 341.6, "entropy_at_298_K_J_per_mol_K": 431, "strongest_harmonic_infrared_bands_[cm⁻¹,km/mol]": [[593, 53], [657, 38], [840, 40], [2083, 935], [2131, 951]], "atoms_Å": "Co 0.000 0.000 0.000; C 1.752 -1.128 0.196; C 0.790 -1.527 1.156; C 0.975 -1.557 2.634; C -0.366 -2.004 0.447; C -0.131 -1.861 -0.928; C 1.170 -1.286 -1.085; H 2.731 -0.729 0.410; H 0.032 -1.397 3.157; H 1.680 -0.793 2.961; H 1.364 -2.530 2.945; H -1.266 -2.379 0.909; H -0.816 -2.102 -1.725; H 1.634 -1.035 -2.026; C -0.682 0.960 1.256; O -1.130 1.583 2.103; C -0.234 1.235 -1.180; O -0.381 2.052 -1.965"}}, {"species": "Co(MeCp)(CO)", "name": "carbonyl(methylcyclopentadienyl)cobalt", "formula": "C7H7CoO", "spin": "triplet", "⟨S²⟩_in_ωB97M-V": 2.032, "spins_tried": ["singlet", "triplet"], "electronic_energies_of_other_low_spins_over_this_one_kJ_per_mol": {"broken-symmetry singlet (a mixture of spins, with ⟨S²⟩ = 0.98 in ωB97M-V)": {"ωB97M-V": 53.1, "PBE0-D3(BJ)": 49.9, "r²SCAN-D4": 43.3, "ωB97M(2)": 20.8}}, "starts_relaxed": {"by the learned potential": 46, "by DFT, until clearly higher": 5}, "in_PBE0-D3(BJ)": {"bonds_to_the_centre": [{"ligand": "MeCp", "count": 1, "binds": "by 5 of its 5 possible donor atoms", "distances_Å": {"Co–C": [2.095, 2.135, 2.139, 2.2, 2.214]}, "sum_of_those_bonds'_orders": 0.87, "ligand's_intrinsic_charge_e": -0.64}, {"ligand": "CO", "count": 1, "distances_Å": {"Co–C": 1.767}, "bond_order": 0.98, "relaxed_force_constant_N_per_m": 306, "ligand's_intrinsic_charge_e": -0.19}], "angles_degrees": {"C–Co–MeCp": [137]}, "centre's_charge_e": {"intrinsic": 0.83, "Bader": 0.69}, "centre's_intrinsic_spin_population": 1.92, "dipole_moment_D": 0.97, "highest_filled_level_eV": -5.9, "orbital_gap_eV": 4.25, "zero_point_energy_kJ_per_mol": 314.1, "entropy_at_298_K_J_per_mol_K": 404, "strongest_harmonic_infrared_bands_[cm⁻¹,km/mol]": [[533, 24], [810, 50], [858, 20], [2111, 1103], [3045, 33]], "atoms_Å": "Co 0.000 0.000 0.000; C -2.154 -0.299 -0.331; C -1.477 -0.525 -1.563; C -1.740 0.175 -2.853; C -0.547 -1.569 -1.348; C -0.644 -1.993 0.011; C -1.648 -1.201 0.632; H -2.921 0.442 -0.165; H -0.869 0.140 -3.508; H -2.001 1.222 -2.694; H -2.574 -0.293 -3.385; H 0.114 -1.980 -2.096; H -0.095 -2.802 0.468; H -1.965 -1.272 1.661; C 0.441 1.689 -0.273; O 0.631 2.787 -0.522"}}, {"species": "CO", "name": "carbon monoxide", "formula": "CO", "smiles": "[C-]#[O+]", "spin": "singlet"}], "notes_on_the_results": {"doubts": ["ωB97M-V's reaction energy is 66 kJ/mol below CCSD(T)'s 192 (both electronic), so the main value is unsure.", "The reaction energy by ωB97M(2) lies 110 kJ/mol outside the range of ωB97M-V, PBE0-D3(BJ) and r²SCAN-D4. Either side may be wrong, as where one determinant describes a species badly.", "CCSD(T) is unsure for Co(MeCp)(CO)2, whose T1 diagnostic is 0.042."]}, "run_times": ["search over shapes, conformers and spins, with the learned potential OrbMol-v2, 3 runs (2 to 18 atoms): 11 to 127 s each on 4 vCPUs (AMD EPYC, Intel Xeon).", "PBE0-D3(BJ) relaxations and vibrations, in the DFT code, 2 runs (16 to 18 atoms): 980 to 1,703 s each on 8 vCPUs (AMD EPYC).", "single points in four functionals, with PBE0's charges and bond orders, in the DFT code, 3 runs (16 to 18 atoms): 405 to 676 s each on 8 vCPUs (AMD EPYC).", "PBE0-D3(BJ) relaxations and vibrations, in the DFT code (2 atoms): 6 s on 4 vCPUs (AMD EPYC).", "single points in four functionals, with PBE0's charges and bond orders, in the DFT code (2 atoms): 9 s on 4 vCPUs (AMD EPYC).", "CCSD(T) in a triple-zeta basis, and MP2 in a quadruple-zeta one, in the DFT code, 2 runs (16 to 18 atoms): 650 to 3,575 s each on 32 vCPUs (AMD EPYC).", "CCSD(T) in a triple-zeta basis, and MP2 in a quadruple-zeta one, in the DFT code, in which at least one calculation stopped for want of memory (16 atoms): 708 s on 16 vCPUs (AMD EPYC).", "CCSD(T) in a triple-zeta basis, and MP2 in a quadruple-zeta one, in the DFT code (2 atoms): 3 s on 4 vCPUs (AMD EPYC).", "PBE0-D3(BJ) single points of the two unrelaxed fragments, in the DFT code (16 atoms): 23 s on 8 vCPUs (AMD EPYC)."]}